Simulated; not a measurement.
{"formula": "Ge", "space_group": "Fd-3m", "property": "the optical frequencies, with the atoms that move in each", "method": {"name": "lattice dynamics at Γ, starting from the crystal as relaxed in SCAN", "program": "VASP 6.6.1", "run_in": "SCAN", "as_run": ["VASP calculated the vibrations at Γ from displacements in SCAN, for the relaxed crystal."], "in_general": "The harmonic frequencies at the zone centre of the primitive cell are calculated in the ground state's own method and magnetic order, for a metal or an insulator. They leave out the longitudinal shift, anharmonicity and the rest of the zone, so they can't show that a crystal is stable. Against 15 or more crystals' measurements, r²SCAN's and HSE06's highest frequency was typically 2 or 3% off, more if soft. Our DFT code gives the force constants, or VASP the forces on displaced atoms, from which our own scripts take them. The scripts impose the crystal's symmetry and the acoustic sum rule, and find the modes."}, "notes": ["VASP calculated the vibrations at Γ from displacements in SCAN, for the relaxed crystal."], "values": {"lowest_optical_vibration_at_Γ_in_cm⁻¹": 298, "highest_vibration_at_Γ_without_the_longitudinal_shift_in_cm⁻¹": 298}, "structure": {"origin_choice": 2, "cell": {"a": 5.669}, "sites": [["Ge", "8a", 0.125, 0.125, 0.125]], "relaxed_in": "SCAN", "starting_structure": "a measured one from the Crystallography Open Database"}, "notes_on_the_results": {"notes": ["Optical vibrations at Γ in cm⁻¹: 298 (×3).", "The root mean square of all the frequencies at Γ, with the three acoustic ones as zero, is 210 cm⁻¹."]}, "run_times": {"this_calculation": ["VASP, SCAN forces in one displaced cell for Γ phonons (2 atoms, 16×16×16 k-mesh): 2.9 min on 16 vCPUs (Intel Xeon)."]}}